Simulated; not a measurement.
{"formula": "LaMoMnSi2", "space_group": "I-4m2", "property": "relaxed structure and formation energy", "method": {"name": "r²SCAN", "program": "dft", "known_error": "On magnetic metals in our tests, it missed measured formation enthalpies by 0.08 eV per atom and volumes by 2% on average. Its competing phases and elements may have used any of our builds. Put on one zero, their energies agreed within 0.13 meV per atom in nine of ten, but about one magnetic run in fifty ended in another state."}, "notes": ["A learned potential took the relaxation's first steps, and DFT finished it. No distortion of lower symmetry was looked for, except any that an order of spins or orbitals brings, so the crystal may be unstable against one.", "The hull is built from a list of measured and predicted phases of these elements, in the same method. Most of those were relaxed by a learned potential and then loosely by DFT, which in a few left the potential's cell as it was.", "In our tests the cohesive energies of 22 transition metals missed by 0.4 eV per atom on average, and a compound carries its elements' errors in proportion.", "The states at the Fermi level are averaged over about 0.1 eV.", "Our list of phases has no other structure of this formula, so none was compared.", "r²SCAN can give a metal moments that are too large, or that the real one lacks, and can choose the wrong order."], "structure": {"cell": {"a": 4.088, "c": 11.171}, "sites": [["La", "2a", 0, 0, 0], ["Mo", "2c", 0, 0.5, 0.25], ["Mn", "2d", 0, 0.5, 0.75], ["Si", "4e", 0, 0, 0.3817]], "relaxed_in": "r²SCAN", "before_relaxation": {"source": "a calculated one from the Alexandria database", "space_group": "I-4m2", "cell": {"a": 4.065, "c": 11.095}, "sites": [["La", "2a", 0, 0, 0], ["Mo", "2c", 0, 0.5, 0.25], ["Mn", "2d", 0, 0.5, 0.75], ["Si", "4e", 0, 0, 0.3818]]}}, "values": {"formation_energy_eV_per_atom": -0.525, "energy_above_hull_meV_per_atom": 65, "cohesive_energy_eV_per_atom": 4.95, "band_gap_eV": 0.0, "states_at_fermi_level_per_eV_per_atom": 0.53, "unenhanced_sommerfeld_coefficient_mJ_per_K2_per_mol_of_atoms": 1.24, "density_g_per_cm3": 6.15, "volume_Å3_per_atom": 18.67, "magnetic_order": "ferrimagnetic", "kind_of_order_is_decided_in_this_method": true, "net_moment_μB_per_formula_unit": 2.1, "dimensions_of_bonding": 3, "is_polar": false, "nearest_neighbours_Å": {"Mn–Si": 2.52, "Mo–Si": 2.52, "La–Si": 3.18}, "neighbours": {"La": "8 Si at 3.18 Å, 4 Mo at 3.46 Å and 4 Mn at 3.46 Å", "Mo": "4 Si at 2.52 Å, 4 Mn at 2.89 Å and 4 La at 3.46 Å", "Mn": "4 Si at 2.52 Å, 4 Mo at 2.89 Å and 4 La at 3.46 Å", "Si": "2 Mo at 2.52 Å, 2 Mn at 2.52 Å, 1 Si at 2.64 Å and 4 La at 3.18 Å"}, "lowest_mixture_of_other_formulas": [{"formula": "LaMn2Si2", "space_group": "I4/mmm", "share_of_atoms": 0.5, "formation_energy_eV_per_atom": -0.631, "structure_is_from": "the Materials Project"}, {"formula": "LaSi", "space_group": "Cmcm", "share_of_atoms": 0.2, "formation_energy_eV_per_atom": -0.809, "structure_is_from": "the Materials Project"}, {"formula": "Mo5Si3", "space_group": "I4/mcm", "share_of_atoms": 0.2, "formation_energy_eV_per_atom": -0.399, "structure_is_from": "the Materials Project"}, {"formula": "Mo3Si", "space_group": "Pm-3n", "share_of_atoms": 0.1, "formation_energy_eV_per_atom": -0.329, "structure_is_from": "the Materials Project"}], "energy_above_that_mixture_meV_per_atom": 65}, "notes_on_the_results": {"notes": ["The formation energy is relative to double hcp La, bcc Mo, antiferromagnetic δ-Mn (lower in r²SCAN than its usual form) and diamond Si."]}, "run_times": {"relaxation_and_ground_state": ["The learned potential PET-OMat, first guess at the structure, which DFT may not use (5 atoms): 10 s on 4 vCPUs (AMD EPYC).", "r²SCAN single point, 2 runs (5 atoms, spin-polarised): 16 s (100 k-points) and 59 s (512 k-points, light settings) on 4 vCPUs (AMD EPYC).", "r²SCAN relaxation (5 atoms, 400 k-points, spin-polarised, 6 steps): 24 s on 4 vCPUs (AMD EPYC).", "r²SCAN single point, 6 runs (spin-polarised): from 10 s (5 atoms, 576 k-points, light settings) to 30 s (10 atoms, 432 k-points) on 4 vCPUs (AMD EPYC), summing to 1.9 min.", "r²SCAN single point, 2 runs (spin-polarised, light settings): 13 s (10 atoms, 288 k-points) and 17 s (20 atoms, 128 k-points) on 16 vCPUs (AMD EPYC).", "r²SCAN single point with band energies (5 atoms, 864 k-points, bands at 187 k-points, spin-polarised): 10 s on 16 vCPUs (AMD EPYC).", "Together these used 25 vCPU-minutes."]}}